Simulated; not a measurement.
{"formula": "Pt5AlP", "space_group": "P4/mmm", "property": "Bader charges", "method": {"name": "r²SCAN, with Bader's analysis of the density", "program": "our DFT code", "known_error": "In our tests on over 100 crystals, our DFT code's and VASP's mean charges of an element differed by 0.01 e in the median, and by about 0.3 e at most, in perchlorates, where our DFT code's match a calculation with all the electrons."}, "notes": ["Sites are numbered by element in the order of the structure's list, and are given only where an element's atoms differ by 0.05 e or more.", "A Bader charge is not an oxidation state: in a salt it's usually smaller, and in an alloy it also counts how the atoms share the space.", "Our own script averages the atoms' charges, and gives any maximum of the density on a bond between two like atoms of a non-metal or metalloid to those atoms.", "Electrons between the atoms, as in an electride, count as an atom's unless the density has a maximum there.", "The values leave out spin–orbit coupling."], "structure": {"cell": {"a": 3.915, "c": 6.829}, "sites": [["Pt", "1a", 0, 0, 0], ["Pt", "4i", 0, 0.5, 0.2873], ["Al", "1c", 0.5, 0.5, 0], ["P", "1b", 0, 0, 0.5]], "relaxed_in": "r²SCAN", "starting_structure": "a calculated one from the Materials Project"}, "values": {"mean_charges_e": {"Pt": -0.5, "Al": 2.19, "P": 0.3}, "charges_of_unlike_sites_e": {"Pt1": -0.75, "Pt2": -0.44}, "mean_basin_volumes_Å3": {"Pt": 17.7, "Al": 5.2, "P": 10.9}}, "ground_state": {"method": "r²SCAN", "program": "our DFT code", "energy_above_hull_meV_per_atom": 0, "magnetic_order": "none"}, "run_times": {"this_property": ["Our DFT code, r²SCAN single point with Bader charges (7 atoms, 810 k-points): 24 s on 4 vCPUs (AMD EPYC)."]}}